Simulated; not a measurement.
{"series": "Co(acac)2* → Co(CH3C(O)CHC(CH2)O)(acac)* + H* (acac is acetylacetonate, C5H7O2) on CoSi(100)", "what_changes": "the layer that covers the face", "about": "These values are gathered from the members' own records, and the series may have further members that aren't given here. A pair of members is compared in the methods that have both. The methods disagree on it if two put it in opposite orders, each by more than any stated margin, and it's otherwise too close to tell if one is within that margin. Signs are counted likewise. A percentage is null where the mean size is within the margin. Agreement between methods doesn't show that they're right.", "quantities": [{"quantity": "the top above the free molecule, in eV", "methods_and_checks": ["Plane-wave PAW DFT. rev-vdW-DF2 made the structures and vibrations, from starts that learned potentials proposed, and r²SCAN+rVV10, optB88-vdW and RPBE are single points on those structures. optB88-vdW is close kin to rev-vdW-DF2, so their agreement shows little. RPBE has no dispersion, so it binds large fragments too weakly, to the slab and to each other. A star marks what is adsorbed. Energies are electronic, with no zero-point energy unless they say so. PET-MAD ran with D3 dispersion. A covered cell keeps its whole layer, and no barrier to getting through that is counted. Against 15 barriers of small molecules on Ru, Rh, Ir and NiAl, derived from measurements (three are those of functionals that match molecular beams, one of them RPBE), the mean absolute error was 0.41 eV (46% of the mean size) in rev-vdW-DF2, 0.50 (55%) in r²SCAN+rVV10, 0.35 (39%) in optB88-vdW and 0.16 (18%) in RPBE. On average rev-vdW-DF2 put the 7 from the gas 0.56 eV (77%) too low, the 5 splittings on the surface 0.29 eV (31%) too low and the 3 recombinations 0.28 eV (22%) too high. In rev-vdW-DF2, 29 differences between them of over 0.2 eV (0.87 on average) were 58% off, and 86% had the right sign. So rev-vdW-DF2 missed our pass mark (0.2 eV and 25%, with differences under 50% off and 85% right in sign). RPBE met it. Trends between faces are barely tested. No measured case had a halogen, a precursor or a large ligand, or was on Mo or a silicide. That check is of clean faces. Among spectators only two values were checked, water's binding among O on Ru and CO's barrier to burning among O on Rh (with 0.44 of a layer, against the measured 0.5), and the mean absolute error was 0.18 eV (20% of the mean size) in rev-vdW-DF2, 0.33 (37%) in r²SCAN+rVV10, 0.18 (21%) in optB88-vdW and 0.27 (30%) in RPBE. These are too few for a pass."], "members": [{"member": "none", "rev-vdW-DF2": -2.29, "optB88-vdW": -2.31, "RPBE": 0.64, "r²SCAN+rVV10": -2.26}, {"member": "acac*, 3 in the cell, or 1.9 a nm² (acac is acetylacetonate, C5H7O2)", "note": "Its own record lists doubts.", "rev-vdW-DF2": 0.19, "optB88-vdW": -0.14, "RPBE": 2.88}, {"member": "N(CH3)2*, 4 in the cell, or 2.6 a nm²", "note": "Its own record lists doubts.", "rev-vdW-DF2": -0.44, "optB88-vdW": -0.64, "RPBE": 3.18}, {"member": "I*, 6 in the cell, or 3.8 a nm²", "note": "Its own record lists doubts.", "rev-vdW-DF2": -0.72, "r²SCAN+rVV10": -0.83, "optB88-vdW": -0.87, "RPBE": 2.96}, {"member": "CH3*, 8 in the cell, or 5.1 a nm²", "note": "Its own record lists doubts.", "rev-vdW-DF2": 0.24, "optB88-vdW": -0.12, "RPBE": 3.36}, {"member": "Cl*, 10 in the cell, or 6.4 a nm²", "note": "Its own record lists doubts.", "rev-vdW-DF2": 0.2, "optB88-vdW": 0.03, "RPBE": 2.84}, {"member": "H*, 16 in the cell, or 10.2 a nm²", "rev-vdW-DF2": -0.34, "r²SCAN+rVV10": -0.08, "optB88-vdW": -0.27, "RPBE": 2.9}, {"member": "Si*, 22 in the cell, or 14.1 a nm²", "note": "Its own record lists doubts.", "rev-vdW-DF2": -1.1, "r²SCAN+rVV10": -0.89, "optB88-vdW": -1.31, "RPBE": 1.55}, {"member": "Co*, 32 in the cell, or 20.5 a nm²", "note": "Its own record lists doubts.", "rev-vdW-DF2": -3.51, "optB88-vdW": -3.31, "RPBE": 0.64}], "agreement": {"margin": 0.05, "all methods but RPBE": {"on_each_member's_sign": {"agree": 6, "disagree": 2, "too_close_to_tell": 1}, "on_each_pair's_order": {"agree": 33, "disagree": 0, "too_close_to_tell": 3}}, "all methods": {"on_each_member's_sign": {"agree": 0, "disagree": 8, "too_close_to_tell": 1}, "on_each_pair's_order": {"agree": 24, "disagree": 8, "too_close_to_tell": 4}}, "optB88-vdW against rev-vdW-DF2": {"on_each_member's_sign": {"agree": 6, "disagree": 2, "too_close_to_tell": 1}, "on_each_pair's_order": {"agree": 33, "disagree": 0, "too_close_to_tell": 3}, "mean_difference": -0.13, "mean_absolute_difference_as_percent_of_the_mean_size": 18.9, "mean_absolute_difference_in_changes_between_members_as_percent_of_their_mean_size": 15.2}, "r²SCAN+rVV10 against rev-vdW-DF2": {"on_each_member's_sign": {"agree": 4, "disagree": 0}, "on_each_pair's_order": {"agree": 6, "disagree": 0}, "mean_difference": 0.0975, "mean_absolute_difference_as_percent_of_the_mean_size": 13.7, "mean_absolute_difference_in_changes_between_members_as_percent_of_their_mean_size": 20.7}, "RPBE against rev-vdW-DF2": {"on_each_member's_sign": {"agree": 3, "disagree": 6}, "on_each_pair's_order": {"agree": 24, "disagree": 7, "too_close_to_tell": 5}, "mean_difference": 3.19, "mean_absolute_difference_as_percent_of_the_mean_size": 318.1, "mean_absolute_difference_in_changes_between_members_as_percent_of_their_mean_size": 44.4}}}]}